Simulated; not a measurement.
{"formula": "Sr2Ru3O8", "space_group": "C2/m", "property": "electronic permittivity and Born charges", "method": {"name": "HSE06 perturbation theory, with the ions held, on the structure from r²SCAN, in its magnetic order and averaged over that order's domains", "program": "dft", "known_error": "In our tests of HSE06 on 15 magnetic insulators, beside four in which it gave no value or didn't finish, the electronic permittivity was typically 6% from the measured one, and no crystal's mean error was much over 10%, except in two compounds of Eu, whose values were 20 and 51% too high, but no tested crystal had a moment on a 4d or 5d metal."}, "notes": ["The indices and the reflectance, at normal incidence, hold well below the gap and above the vibrations, and the polarisability is by Clausius and Mossotti's relation. A single permittivity is a mean over directions, and the single index and the reflectance follow from the mean electronic permittivity. The principal indices are listed lowest first, and the birefringence is their spread.", "Tensors have x along a and y in the plane of a and b, and a Born tensor is that of the atom at its site's listed position, with a row for each direction of the field. An element's sites are numbered in the structure's order.", "The structure's stability wasn't tested in HSE06.", "The remaining notes are on the crystal's structure and ground state.", "r²SCAN can choose the wrong magnetic order, or give one to a crystal that really has none."], "caution": "Some of these results are doubtful; see the notes after them.", "structure": {"cell": {"a": 11.507, "b": 6.345, "c": 5.272, "beta": 110.9}, "sites": [["Sr", "4i", 0.2804, 0, 0.8296], ["Ru", "2a", 0, 0, 0], ["Ru", "4h", 0, 0.2569, 0.5], ["O", "4i", 0.0929, 0, 0.4059], ["O", "4i", 0.3993, 0, 0.529], ["O", "8j", 0.0982, 0.2154, 0.8869]], "relaxed_in": "r²SCAN", "starting_structure": "a calculated one, made by putting other elements into a structure from the Materials Project or the Crystallography Open Database and relaxing it with the learned potential PET-OMat"}, "values": {"electronic_permittivity": 5.21, "refractive_index": 2.28, "principal_refractive_indices": [1.867, 2.42, 2.509], "birefringence": 0.643, "reflectance_below_the_gap": 0.153, "electronic_polarisability_Å3_per_formula_unit": 25.1, "electronic_permittivity_tensor": [[3.71, 0, -0.7], [0, 6.3, 0], [-0.7, 0, 5.63]], "born_charges_e": [{"site": "Sr", "mean": 2.68, "tensor": [[3.3, 0, 0.36], [0, 2.22, 0], [0.54, 0, 2.53]]}, {"site": "Ru1", "mean": 4.63, "tensor": [[3.61, 0, -1.93], [0, 4.68, 0], [-3.29, 0, 5.6]]}, {"site": "Ru2", "mean": 4.2, "tensor": [[1.6, 0, -0.54], [0, 5.83, 0], [0.16, 0, 5.15]]}, {"site": "O1", "mean": -2.28, "tensor": [[-1.31, 0, 0.32], [0, -2.44, 0], [0, 0, -3.1]]}, {"site": "O2", "mean": -2.13, "tensor": [[-1.78, 0, 0.45], [0, -3.46, 0], [0.28, 0, -1.16]]}, {"site": "O3", "mean": -2.39, "tensor": [[-1.81, -0.69, 0.19], [-0.73, -2.25, 0.9], [0.33, 0.68, -3.11]]}]}, "ground_state": {"method": "r²SCAN", "program": "dft", "energy_above_hull_meV_per_atom": 39, "magnetic_order": "antiferromagnetic"}, "notes_on_the_results": {"notes": ["Where the gap without exact exchange is narrow or closed, as it is here, HSE06's electronic permittivity can be far off.", "The remaining notes are on the crystal's structure and ground state.", "Without a U, the gap in r²SCAN of a compound with moments on an open d shell can be several times too narrow.", "The ground state leaves out spin–orbit coupling, which is strong on Ru, and can change or remove the moments, and with them the order and any gap."]}, "run_times": {"this_property": ["HSE06 single point (26 atoms, 24 k-points, spin-polarised): 71 s on 16 vCPUs (AMD EPYC).", "HSE06 DFPT permittivity and Born charges with their ground state (26 atoms, 24 k-points, spin-polarised): 55 min on 32 vCPUs (AMD EPYC).", "Together these used 29 vCPU-hours."]}}